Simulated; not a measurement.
{"formula": "Ca2CdBiP", "space_group": "Cmc2_1", "property": "relaxed structure and formation energy", "method": {"name": "r²SCAN+rVV10", "program": "our DFT code"}, "notes": ["A learned potential took the relaxation's first steps, and DFT finished it. No distortion of lower symmetry was looked for, except any that an order of spins or orbitals brings, so the crystal may be unstable against one.", "The values with spin–orbit coupling rest on a further run, with no atom moved. All the others leave it out. In our tests on six compounds, our DFT code and VASP differed by 0.01 eV per atom on average in the coupling's effect on the formation energy.", "The hull is built from a list of measured and predicted phases of these elements, in the same method. Most of those were relaxed by a learned potential and then loosely by DFT, which in a few left the potential's cell as it was.", "Without spin–orbit coupling, which lowers free atoms of Tl, Pb, Bi and Po, the cohesive energy is too high.", "A label such as Ca1 counts that element's sites, in the structure's order.", "Our list of phases has no other structure of this formula, so none was compared.", "Without spin–orbit coupling, the gap in r²SCAN+rVV10 of a compound of Pb, Bi or Po can be far wider than the real one, as it is in PbTe and Bi₂Te₃.", "With spin–orbit coupling a gap in r²SCAN+rVV10 is usually too narrow, so it needn't be nearer the real one than the gap without."], "values": {"formation_energy_eV_per_atom": -0.939, "energy_above_hull_meV_per_atom": 12, "cohesive_energy_eV_per_atom": 3.31, "band_gap_eV": 0.73, "gap_is_direct": false, "least_direct_gap_eV": 0.74, "density_g_per_cm3": 5.3, "volume_Å3_per_atom": 27.11, "magnetic_order": "none", "formation_energy_with_spin_orbit_eV_per_atom": -0.928, "band_gap_with_spin_orbit_eV": 0.53, "least_direct_gap_with_spin_orbit_eV": 0.56, "dimensions_of_bonding": 3, "is_polar": true, "nearest_neighbours_Å": {"Cd–P": 2.64, "Ca–P": 2.83, "Cd–Bi": 2.98}, "neighbours": {"Ca1": "1 P at 2.83 Å, 4 Bi (2 at 3.19 and 2 at 3.33 Å) and 4 Cd (2 at 3.36 and 2 at 3.44 Å)", "Ca2": "3 P (1 at 2.88 and 2 at 2.93 Å), 2 Bi at 3.33 Å and 1 Cd at 3.39 Å", "Cd": "2 P at 2.64 Å (113° apart), 2 Bi at 2.98 and 3.01 Å and 5 Ca (2 at 3.36, 1 at 3.39 and 2 at 3.44 Å)", "Bi": "2 Cd at 2.98 and 3.01 Å and 6 Ca (2 at 3.19 and 4 at 3.33 Å)", "P": "2 Cd at 2.64 Å and 4 Ca (1 at 2.83, 1 at 2.88 and 2 at 2.93 Å)"}, "shortest_distances_of_other_pairs_Å": {"Ca–Ca": 3.98}, "lowest_mixture_of_other_formulas": [{"formula": "Ca2CdBi2", "space_group": "Pnma", "share_of_atoms": 0.5, "formation_energy_eV_per_atom": -0.812, "structure_is_by_analogy": true}, {"formula": "Ca2CdP2", "space_group": "Cmc2_1", "share_of_atoms": 0.5, "formation_energy_eV_per_atom": -1.091, "structure_is_from": "the Materials Project"}], "energy_above_that_mixture_meV_per_atom": 12}, "structure": {"cell": {"a": 4.403, "b": 16.171, "c": 7.617}, "sites": [["Ca", "4a", 0, 0.0356, 0], ["Ca", "4a", 0, 0.2247, 0.4114], ["Cd", "4a", 0, 0.4029, 0.1777], ["Bi", "4a", 0, 0.4181, 0.7874], ["P", "4a", 0, 0.1746, 0.7747]], "relaxed_in": "r²SCAN+rVV10", "before_relaxation": {"source": "a calculated one from the Open Quantum Materials Database", "space_group": "Cmc2_1", "cell": {"a": 4.434, "b": 16.299, "c": 7.684}, "sites": [["Ca", "4a", 0, 0.0369, 0], ["Ca", "4a", 0, 0.2239, 0.4154], ["Cd", "4a", 0, 0.4015, 0.1811], ["Bi", "4a", 0, 0.4183, 0.789], ["P", "4a", 0, 0.1774, 0.7787]]}}, "notes_on_the_results": {"notes": ["Through its 1 P, Ca1 shares corners with 3 Ca (Ca–P–Ca 103 to 144°). Through its 3 P, Ca2 shares corners with 9 Ca (Ca–P–Ca 97 to 144°). That count leaves out Cd and Bi.", "The formation energy is relative to fcc Ca, hcp Cd, rhombohedral Bi and black P (measured enthalpies usually start from red P or else from white P, which lies higher).", "No moments survive from a start with parallel spins.", "The band gap is indirect, from the zone-boundary point k = (0, 1, 0) to Γ. The least direct gap lies at Γ. Here k is in the reciprocal axes of the conventional cell.", "Spin–orbit coupling changes the gap by at most a third, and on average narrows the direct gaps by under a third of the least one, so the bands are taken not to be inverted by it."], "on_the_method": {"known_error": "On compounds with a large volume per atom in our tests, it missed measured formation enthalpies by 0.06 eV per atom and volumes by 1.7% on average. Its competing phases and elements may have used any of our builds. Put on one zero, their energies agreed within 0.13 meV per atom in nine of ten, but about one magnetic run in fifty ended in another state."}}, "run_times": {"relaxation_and_ground_state": ["The learned potential PET-MAD, first guess at the structure, which DFT may not use (10 atoms): 12 s on 4 vCPUs (AMD EPYC).", "Our DFT code, r²SCAN+rVV10 single point, 4 runs (10 atoms): from 8 s (48 k-points) to 69 s (192 k-points) on 4 vCPUs (Intel Xeon), summing to 3.0 min.", "Our DFT code, r²SCAN+rVV10 relaxation (10 atoms, 80 k-points, 5 steps): 16 s on 16 vCPUs (Intel Xeon).", "Our DFT code, r²SCAN+rVV10 single point with band energies (10 atoms, 80 k-points, bands at 130 k-points): 67 s on 16 vCPUs (Intel Xeon).", "Our DFT code, r²SCAN+rVV10 single point with band energies (10 atoms, 80 k-points, bands at 20 k-points): 14 s on 4 vCPUs (Intel Xeon).", "Our DFT code, r²SCAN+rVV10+SOC single point with band energies, 2 runs (10 atoms, 48 k-points): 20 s (with a search for the band edges over many further k-points) and 30 s (bands at 10 k-points) on 16 vCPUs.", "Together these used 49 vCPU-minutes."]}}